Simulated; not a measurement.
{"material": "amorphous Si₄₂Al₂₃Zr₂₃B₁₂ oxynitride with 44% N", "nominal_atomic_percent": {"Al": 9.22, "B": 4.81, "N": 26.37, "O": 33.56, "Si": 16.83, "Zr": 9.22}, "how_its_cells_were_made": "The learned potential PET-MAD-S 1.6 cooled 6 melts of about 100 atoms (starting temperature 4000 to 4400 K) at 110 to 120 K/ps, with its pressure corrected to DFT's, to 45% of their starting temperature, and then to 300 K in a few ps. VASP, in r²SCAN+rVV10 without spin, then relaxed each glass's atoms and volume at 0 K. Springs kept the hot anions from pairing. So fast a quench leaves more disorder than a real glass has, and the composition may really crystallise or unmix.", "cell": "Number 2 of 6. One cell's values scatter about the glass's.", "atoms_in_the_cell": {"Al": 9, "B": 5, "N": 26, "O": 32, "Si": 16, "Zr": 9}, "structure": {"method": "A learned potential's quench, last relaxed in r²SCAN+rVV10 by our DFT code.", "cubic_cell_side_angstrom": 10.444, "positions_angstrom": {"Al": [[6.96, 2.54, 7.34], [6.4, 5.74, 6.5], [2.76, 0.28, 6.65], [1.35, 5.16, 6.42], [5.06, 0.4, 8.3], [1.31, 7.54, 0.58], [0.62, 4.9, 2.09], [3.35, 6.36, 8.58], [0.25, 9.71, 8.17]], "B": [[4.69, 7.42, 3.68], [2.62, 3.35, 0.81], [7.9, 10.35, 8.68], [0.37, 2.4, 1.01], [1.78, 2.61, 5.27]], "N": [[9.26, 8.64, 5.24], [1.34, 3.34, 1.47], [3.76, 4.19, 1.22], [9.93, 7.53, 0.17], [5.32, 2.34, 8.26], [0.65, 0.92, 8.9], [2.31, 3.78, 5.71], [9.42, 5.16, 9.04], [9.35, 5.19, 1.4], [6.65, 9.94, 8.21], [3.27, 10.37, 8.96], [5.78, 8.06, 2.88], [4.48, 10.06, 6.54], [2.97, 2.6, 10.04], [1.28, 9.66, 6.53], [4.14, 6.11, 3.36], [1.84, 6.22, 1.68], [8.49, 0.57, 4.26], [3.15, 7.61, 7.22], [0.44, 7.82, 8.18], [9.96, 4.77, 6.33], [9.73, 2.78, 0.07], [4.87, 0.41, 3.9], [1.89, 9.27, 0.82], [8.37, 0.69, 9.75], [8.82, 2.59, 7.85]], "O": [[6.4, 1.59, 5.92], [4.21, 8.08, 4.78], [2.93, 0.74, 2.31], [4.61, 5.06, 8.67], [2.7, 1.86, 7.49], [7.68, 6.51, 5.53], [7.28, 10.3, 1.94], [4.74, 6.52, 0.85], [3.79, 2.94, 3.59], [5.64, 1.59, 0.74], [1.07, 6.83, 5.71], [8.9, 2.36, 2.45], [6.6, 9.38, 5.25], [6.52, 2.6, 3.24], [5.72, 7.39, 6.91], [7.37, 7.13, 0.84], [8.41, 3.29, 4.85], [7.32, 3.72, 0.03], [7.32, 4.44, 7.28], [8.98, 9.95, 7.74], [0.82, 9.91, 3.29], [0.47, 1.06, 1.27], [2.24, 5.13, 7.93], [5.19, 4.63, 5.79], [6.54, 5.35, 2.52], [0.41, 2.36, 5.01], [9.01, 7.46, 2.87], [0.04, 4.83, 3.84], [4.64, 9.2, 0.38], [8.24, 7.28, 8.28], [2.79, 7.53, 9.81], [2.48, 1.32, 5.01]], "Si": [[2.31, 1.38, 9.07], [9.6, 1.73, 9.14], [4.41, 8.26, 6.36], [3.5, 5.81, 1.77], [1.49, 10.44, 1.91], [8.92, 4.31, 0.04], [9.65, 6.94, 9.02], [3.17, 9.14, 10.16], [3.55, 1.39, 3.69], [8.96, 4.28, 7.65], [7.97, 2.13, 3.77], [8.9, 6.82, 1.32], [9.93, 3.76, 4.95], [1.52, 7.96, 6.87], [5.64, 0.26, 5.39], [6.08, 6.74, 1.77]], "Zr": [[7.65, 8.53, 6.9], [10.31, 10.41, 4.93], [7.74, 1.75, 0.95], [9.53, 6.68, 4.81], [5.09, 3.4, 10.2], [5.24, 4.29, 3.67], [7.77, 9.13, 3.58], [5.29, 10.26, 1.87], [3.82, 3.7, 7.27]]}}, "density": {"method": "The volume that VASP's r²SCAN+rVV10 gave after the learned potential's quench.", "known_error": "It was 4% from the measured density (root mean square) in 45 oxide glasses and dense films.", "g_per_cm3": 3.56}, "thermal_conductivity": {"method": "Calculated by the harmonic theory of Allen and Feldman, in r²SCAN+rVV10 without spin, by our plane-wave PAW DFT code. That relaxed the cell's atoms again at its volume, to 0.003 eV/Å, and found its force constants by perturbation theory, at 500 eV and Γ. They were interpolated to 4×4×4 wavevectors, with the long-ranged forces of the Born charges. A mode's diffusivity sums its couplings to the others by the heat flux, and we gave that sum's delta function a Gaussian's standard deviation of 1.6 meV, which is four spacings of the lower half of the modes. The modes have Bose–Einstein statistics, and the structure is frozen at every temperature. Anharmonicity, the long free paths of sound waves, any electrons' heat and a film's interfaces are left out.", "known_error": "It usually reads low, and it failed its check on films. For about 55 bulk oxide glasses at room temperature, it gave a median 0.8 of the measured value, and 0.65 to 1.1 for eight in ten. About a quarter of those were measured as diffusivities, which we multiplied by our own heat capacities. For 19 oxide and nitride films the median was 0.8 too, but that range was 0.5 to 1.6, and it predicted the changes between one laboratory's films no better than assuming none. In–Zn and In–Ga–Zn oxides read 0.45 to 0.75, and no oxide of Hf or Zr could be checked. Other temperatures are nearly unchecked, and the cold values can be much lower still, as Si₃N₄'s was at 100 K.", "at_300_k_w_per_m_k": 0.978, "along_x_y_and_z_at_300_k_w_per_m_k": [1.04, 1.01, 0.882], "by_temperature_w_per_m_k": {"100 K": 0.413, "150 K": 0.619, "200 K": 0.774, "250 K": 0.891, "300 K": 0.978, "400 K": 1.1, "500 K": 1.17, "600 K": 1.21}}, "dielectric_response": {"method": "Perturbation theory in r²SCAN+rVV10 by our DFT code, on a shifted 2×2×2 mesh, with the ions' part from the harmonic modes at Γ. One soft mode can dominate that part in a cell.", "known_error": "These weren't themselves checked against measurements. In 356 oxide cells both constants were a median 2% above those of a method in VASP, whose static constant erred by about 25% against measured oxides. That one was 1.6 to 1.8 times too high for five of nine films with much La or Zr, and only 0.4 to 0.6 of the four highest measured constants, those of Nb₂O₅, SrTa₂O₆, LaLuO₃ and a bismuth borate.", "electronic_dielectric_constant": 3.88, "static_dielectric_constant": 11.7, "mean_born_charges_e": {"Al": 2.83, "B": 2.19, "N": -2.45, "O": -2.12, "Si": 3.35, "Zr": 4.62}}, "run_times": ["r²SCAN+rVV10 relaxation, perturbation theory with a field and Allen–Feldman sums in our DFT code (97 atoms): 379 s on 16 vCPUs (AMD EPYC)."]}